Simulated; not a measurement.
{"formula": "ZnGeO3", "space_group": "Amm2", "property": "electric field gradients and quadrupole couplings", "method": {"name": "r²SCAN", "program": "dft", "known_error": "In our tests on 74 crystals, 83 quadrupole couplings of various elements lay typically 10% from the measured ones, and within 25% four times in five, though small ones can be far off."}, "notes": ["The gradients are for atoms at rest. Vzz is the tensor's principal value of largest size. A coupling is the size of eQVzz/h, for the isotope's tabulated quadrupole moment Q (Stone, IAEA, INDC(NDS)-0833, 2021). A site's number counts its element's sites in the structure's order.", "The remaining notes are on the crystal's structure and ground state.", "The gap of an oxide of Zn, Cd, In or tetravalent Sn in r²SCAN is often half the real one."], "values": {"sites": {"Zn": {"Vzz_1e21_V_per_m2": 9.34, "asymmetry": 0.0, "Vzz_axis": "along c (towards a neighbouring O)", "isotope": "67Zn", "quadrupole_coupling_size_MHz": 27.5, "highest_NQR_line_MHz": 8.26}, "Ge": {"Vzz_1e21_V_per_m2": -11.3, "asymmetry": 0.04, "isotope": "73Ge", "quadrupole_coupling_size_MHz": 53.4, "highest_NQR_line_MHz": 8.89}, "O1": {"Vzz_1e21_V_per_m2": -12.2, "asymmetry": 0.67, "isotope": "17O", "quadrupole_coupling_size_MHz": 7.57, "highest_NQR_line_MHz": 2.11}, "O2": {"Vzz_1e21_V_per_m2": 10.0, "asymmetry": 0.59, "isotope": "17O", "quadrupole_coupling_size_MHz": 6.2, "highest_NQR_line_MHz": 1.76}}}, "structure": {"cell": {"a": 3.005, "b": 5.567, "c": 8.483}, "sites": [["Zn", "2a", 0, 0, 0], ["Ge", "2b", 0.5, 0, 0.3674], ["O", "2a", 0, 0, 0.2485], ["O", "4e", 0.5, 0.2358, 0.9731]], "relaxed_in": "r²SCAN", "starting_structure": "a calculated one from the Alexandria database"}, "ground_state": {"method": "r²SCAN", "program": "dft", "energy_above_hull_meV_per_atom": 87, "magnetic_order": "none"}, "notes_on_the_results": {"notes": ["The remaining notes are on the crystal's structure and ground state.", "Another structure of this formula, one from the Materials Project in space group R-3, lies 71 meV per atom below the crystal."]}, "run_times": {"this_property": ["r²SCAN single point with electric field gradients (5 atoms, 540 k-points): 11 s on 4 vCPUs (AMD EPYC)."]}}